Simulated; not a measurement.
{"formula": "La(HCO2)3", "space_group": "R3m", "property": "orbital make-up of the electronic states", "method": {"name": "r²SCAN, with Löwdin's projections of the states", "program": "our DFT code", "known_error": "In our tests on 61 crystals, our DFT code and VASP agreed within 0.05 eV on a centre and 1 point on a share nine times in ten, but another choice of orbitals often changes a share by 10 to 60% of itself, and typically moves a centre by 0.1 eV, or by 0.3 for an early metal's d and 0.7 for a metal's p."}, "notes": ["Our DFT code projects the states on free atoms' orbitals, made orthogonal by Löwdin's method, and our own script averages over energy, so counts and shares are approximate.", "A shell's centre is the mean energy of the middle 80% of its filled states, over all its element's atoms, and its marks are the means around their 10% and 90% points. Its count includes its share of the bonds, so a formally empty shell has one too.", "What a shell has below the lowest energy that is counted, as in the 2s bands of N, O and F, is left out, so its count can be short.", "Energies are from the valence-band top, and states are counted down to −12 eV. A shell may have gaps between its marks, so its centre is a mean and needn't be a level. Weight in a distant band can pull a mark far out, and the centre too.", "The shares of the highest filled and the lowest empty state are means over any states that are degenerate with them. Those within 0.3 eV can differ, since a flatter band nearby can outweigh that state.", "The rest of the states lies in shells that aren't named, such as most elements' outer s, or in no orbital, as between the atoms. Most metals' empty p shells aren't projected on, so their neighbours' counts and shares take in part of that weight.", "The d shell of La is wide enough to take in part of the neighbours' states, so its weight in the filled states can be too high.", "The f shell of La is empty in the free atom, so its count is mixed in from other states, and its weight in the filled states depends much on the projection.", "r²SCAN puts the empty f levels of La too low, so their share of the lowest empty states can be too high.", "The remaining notes are on the crystal's structure and ground state.", "The gap in r²SCAN is typically 20 to 30% too narrow, by our tests."], "structure": {"cell": {"a": 10.729, "c": 4.171}, "sites": [["La", "3a", 0, 0, 0], ["H", "9b", 0.1616, 0.8384, 0.4569], ["C", "9b", 0.1805, 0.8195, 0.2071], ["O", "9b", 0.135, 0.865, 0.9861], ["O", "9b", 0.248, 0.752, 0.1638]], "relaxed_in": "r²SCAN", "starting_structure": "a calculated one from the Materials Project"}, "values": {"filled_shells": {"La 5d": {"electrons_per_atom": 1.1, "centre_eV": -3.63, "lower_mark_eV": -7.3, "upper_mark_eV": -0.9}, "La 4f": {"electrons_per_atom": 0.2, "centre_eV": -2.4, "lower_mark_eV": -6.4, "upper_mark_eV": -0.5}, "H 1s": {"electrons_per_atom": 0.8, "centre_eV": -5.34, "lower_mark_eV": -8.9, "upper_mark_eV": -0.4}, "C 2p": {"electrons_per_atom": 1.9, "centre_eV": -5.66, "lower_mark_eV": -8.7, "upper_mark_eV": -3.7}, "O 2p": {"electrons_per_atom": 4.6, "centre_eV": -2.87, "lower_mark_eV": -6.7, "upper_mark_eV": -0.5}}, "shares_within_0.3_eV_of_the_valence_band_top_percent": {"O 2p": 79, "H 1s": 10, "C 2p": 4, "La 5d": 2, "La 4f": 1, "the rest": 5}, "shares_within_0.3_eV_of_the_conduction_band_bottom_percent": {"La 4f": 51, "C 2p": 27, "O 2p": 13, "La 5d": 7, "the rest": 3}, "shares_of_the_highest_filled_state_percent": {"O 2p": 78, "H 1s": 11, "C 2p": 4, "La 5d": 2, "the rest": 5}, "shares_of_the_lowest_empty_state_percent": {"C 2p": 43, "O 2p": 22, "La 4f": 16, "La 5d": 13, "the rest": 6}}, "ground_state": {"method": "r²SCAN", "program": "our DFT code", "energy_above_hull_meV_per_atom": 123, "magnetic_order": "none"}, "run_times": {"this_property": ["Our DFT code, r²SCAN single point with density of states (13 atoms, 7×7×7 k-mesh, 15×15×15 k-mesh for the density of states): 25 s on 16 vCPUs (AMD EPYC)."]}}